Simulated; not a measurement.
{"formula": "MgNb2O6", "space_group": "Pbcn", "property": "the electronic and static permittivities, Born charges and optical vibrations at Γ", "method": {"name": "the dielectric response, starting from the crystal as relaxed in revPBE+D3", "program": "our DFT code", "run_in": "revPBE+D3", "as_run": ["Our DFT code calculated the response to a field and the vibrations at Γ by perturbation theory in revPBE+D3, for the relaxed crystal. The k-mesh may be coarse for the vibrations. It wasn't refined further, since a small error in their forces would change the static permittivity by under 4%."], "by_quantity": ["birefringence: revPBE+D3, of the electrons alone, at long wavelengths; in size", "refractive index: revPBE+D3, of the electrons alone, at long wavelengths"], "in_general": "Perturbation theory gives the electronic permittivity and, except in most magnets, the Born charges. Where it can't take the ground state's functional, another stands in. Harmonic vibrations give the ions' part. Against measurements, r²SCAN's electronic permittivity was typically 5% off (HSE06's 2%), at worst 31% high or 66% low, and the top frequency 3%. Across 120 crystals, r²SCAN's static permittivity was typically 4% off below 20, and 21% above. Our DFT code gives the electrons' response and force constants. A repeat uses VASP. Our own scripts take slopes where runs give only forces or Berry phases, impose symmetry and sum rules, find the modes, and apply Gonze and Lee's formulas."}, "notes": ["Our DFT code calculated the response to a field and the vibrations at Γ by perturbation theory in revPBE+D3, for the relaxed crystal. The k-mesh may be coarse for the vibrations. It wasn't refined further, since a small error in their forces would change the static permittivity by under 4%."], "structure": {"cell": {"a": 14.216, "b": 5.733, "c": 5.033}, "sites": [["Mg", "4c", 0, 0.1675, 0.25], ["Nb", "8d", 0.1596, 0.3157, 0.7487], ["O", "8d", 0.0796, 0.114, 0.59], ["O", "8d", 0.095, 0.3957, 0.0713], ["O", "8d", 0.2447, 0.3755, 0.4213]], "relaxed_in": "revPBE+D3", "starting_structure": "a measured one from the Crystallography Open Database"}, "values": {"electronic_permittivity": 4.86, "static_permittivity": 22.9, "refractive_index": 2.206, "birefringence": 0.221, "lowest_optical_vibration_at_Γ_in_cm⁻¹": 73, "highest_vibration_at_Γ_without_the_longitudinal_shift_in_cm⁻¹": 893, "highest_vibration_at_Γ_with_the_longitudinal_shift_in_cm⁻¹": 893}, "notes_on_the_results": {"notes": ["Electronic permittivity ε∞, with the ions held: 4.43 along a, 4.75 along b and 5.41 along c, with a mean of 4.86. Well below the gap and above the vibrations, the mean gives a refractive index of 2.206, and the birefringence is 0.221.", "Born charges in e, as means over directions: Mg +2.78 (principal values +2.31, +2.43 and +3.60), Nb +5.74 (principal values +4.41, +5.82 and +7.01), O1 −2.15 (principal values −3.82, −1.37 and −1.25), O2 −2.46 (principal values −4.12, −2.12 and −1.15), O3 −2.52 (principal values −4.36, −2.39 and −0.82).", "Static permittivity, with the ions free and the cell held: 14.5 along a, 20.5 along b and 33.6 along c, with a mean of 22.9. Of the 18.0 that the ions add to the mean, 2.79 comes from the vibration at 220 cm⁻¹ (kinetic energy 67% O, 19% Nb and 14% Mg), 1.79 from that at 160 cm⁻¹ (73% Nb and 21% O) and 1.68 from that at 206 cm⁻¹ (85% O and 11% Mg). The lowest vibration that adds 0.1 or more is at 131 cm⁻¹ (87% Nb), and adds 0.99. The polar vibrations' mean frequency, weighted by what each adds and taken over inverse squares, is 228 cm⁻¹.", "Optical vibrations at Γ, without the longitudinal shift, run from 73 to 893 cm⁻¹, and number 105. The lowest one's kinetic energy is 76% Nb and 24% O, and the highest one's 87% O and 13% Nb. With the field that a long polar wave brings, the polar vibrations reach 889 cm⁻¹ at most, so the highest frequency is still the 893 of one that isn't polar."]}, "run_times": {"this_calculation": ["Our DFT code, revPBE+D3 DFPT Γ-point phonons, permittivity and Born charges with their ground state (36 atoms, 24 k-points, further k-points of its own for the field's response): 71 s on 16 vCPUs (AMD EPYC)."]}}